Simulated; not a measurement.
{"formula": "NaAc2NbO6", "space_group": "P2_1/c", "property": "refractive index and optical absorption", "method": {"name": "r²SCAN by independent particles, moved to HSE06's gap, without excitons, local fields, phonons or spin–orbit coupling", "program": "dft", "known_error": "In our tests on 54 crystals with direct gaps over 1.2 eV, it missed the refractive index measured below the gap by 3% on average, while Abbe numbers were about a quarter too high, and absorption near the edge was often only half the measured."}, "notes": ["The onsets share the error of HSE06's gap. In our tests on 35 oxides of early transition metals to which it gave over 4 eV, HSE06's gap was always wider than the measured one, mostly an edge of absorption, by 1.0 eV on average.", "Coordinates of k are in the reciprocal axes of the conventional cell.", "The remaining notes are on the crystal's structure and ground state.", "In a wide-gap oxide of Ti, V, Nb, Ta, Mo or W, the gap in r²SCAN is typically 0 to 15% below the measured edge of absorption, by our tests."], "values": {"refractive_index_at_long_wavelengths": 2.03, "electronic_permittivity": 4.12, "refractive_index_at_589_nm": 2.07, "refractive_index_at_589_nm_by_polarisation": {"at 16° from c": 2.05, "along b": 2.07, "at 19° from a": 2.08}, "birefringence_at_long_wavelengths": 0.026, "birefringence_at_589_nm": 0.029, "abbe_number": 35, "onset_of_direct_absorption_at_1_per_μm_eV": 5.33, "onset_above_band_gap_eV": 0.22, "onset_of_direct_absorption_at_10_per_μm_eV": 5.46, "direct_absorption_at_589_nm_per_μm": 0, "efficiency_of_an_ideal_solar_cell_0.5_μm_thick_by_direct_absorption_percent": 0.0}, "structure": {"cell": {"a": 5.828, "b": 6.034, "c": 10.093, "beta": 124.96}, "sites": [["Na", "2a", 0, 0, 0], ["Ac", "4e", 0.2369, 0.0527, 0.7478], ["Nb", "2d", 0.5, 0, 0.5], ["O", "4e", 0.1761, 0.18, 0.4549], ["O", "4e", 0.2672, 0.7253, 0.4437], ["O", "4e", 0.3671, 0.0379, 0.2702]], "relaxed_in": "r²SCAN", "starting_structure": "a guess, made by putting other elements into another crystal's structure, and relaxing or resizing it with learned potentials"}, "ground_state": {"method": "r²SCAN", "program": "dft", "energy_above_hull_meV_per_atom": 0, "magnetic_order": "none"}, "notes_on_the_results": {"notes": ["Every transition is moved up by 1.07 eV, which makes the least direct gap 5.24 eV, as in HSE06. The band gap in HSE06 is 5.11 eV, and without phonons nothing is absorbed between the two.", "The transition across r²SCAN's least direct gap, at a point near k = (0.2, 0, −0.2), is weak: its Kane energy 2|p|²/m is 0.06 eV, as a mean over polarisations. The first transition at that point whose mean Kane energy is 1 eV or more lies 0.88 eV higher.", "The polarisations' onsets lie close together: their spread, from where one reaches 1 per μm to where all do, is 0.07 eV.", "Up to 12 eV, the mean ε₂, smoothed by 0.1 eV, has peaks of 4.6 at 6.4 eV and 5.9 at 10.8 eV."]}, "run_times": {"this_property": ["HSE06 single point with band energies (20 atoms, 24 k-points, bands at 8 k-points): 39 s on 32 vCPUs (Intel Xeon).", "r²SCAN single point with independent-particle optics, 2 runs (20 atoms, 60 k-points): 70 s (1 k-point for the optics, 94 empty bands) and 20 min (120 empty bands, k·p interpolation between the k-points) on 4 vCPUs (Intel Xeon).", "Together these used 1.8 vCPU-hours."]}}